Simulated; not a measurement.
{"formula": "C11H8N2", "space_group": "Cc", "property": "refractive index and optical absorption", "method": {"name": "r²SCAN+rVV10 by independent particles, moved to HSE06's gap, without excitons, local fields, phonons or spin–orbit coupling", "program": "dft", "known_error": "In our tests on three crystals of molecules or rare-gas atoms the refractive index was 6 to 9% too high, partly because their relaxed cells are denser than the measured ones."}, "notes": ["Local fields, which are strong in a molecule or a molecular ion, would lower the index most along its bonds, and can halve the birefringence.", "The onsets rest on HSE06's gap, which is too narrow in such crystals, and leave out excitons, which lower a real edge and so take back much of that error, or reverse it. In our two tests, that gap lay 0.3 and 0.4 eV above the measured edge of absorption.", "Coordinates of k are in the reciprocal axes of the conventional cell.", "The remaining notes are on the crystal's structure and ground state.", "In a crystal of molecules, the gap in r²SCAN+rVV10 was typically 35 to 45% narrower than by G₀W₀ in our tests."], "values": {"refractive_index_at_long_wavelengths": 1.94, "electronic_permittivity": 3.76, "refractive_index_at_589_nm": 2.04, "refractive_index_at_589_nm_by_polarisation": {"along b": 1.74, "at 4° from c": 2.04, "nearly perpendicular to the bc plane": 2.3}, "birefringence_at_long_wavelengths": 0.465, "birefringence_at_589_nm": 0.564, "abbe_number": 12, "onset_of_direct_absorption_at_1_per_μm_eV": 3.66, "onset_above_band_gap_eV": 0.22, "onset_of_direct_absorption_at_10_per_μm_eV": 3.7, "direct_absorption_at_589_nm_per_μm": 0, "efficiency_of_an_ideal_solar_cell_0.5_μm_thick_by_direct_absorption_percent": 0.6}, "structure": {"cell": {"a": 18.427, "b": 3.786, "c": 11.984, "beta": 111.15}, "sites": [["C", "4a", 0, 0.0675, 0], ["C", "4a", 0.0351, 0.075, 0.127], ["C", "4a", 0.107, 0.3128, 0.9797], ["C", "4a", 0.1096, 0.2113, 0.1802], ["C", "4a", 0.1457, 0.3305, 0.1036], ["C", "4a", 0.2929, 0.0809, 0.9814], ["C", "4a", 0.2982, 0.1676, 0.8708], ["C", "4a", 0.3524, 0.1586, 0.0887], ["C", "4a", 0.3641, 0.3314, 0.8655], ["C", "4a", 0.4185, 0.3245, 0.0833], ["C", "4a", 0.4249, 0.409, 0.972], ["H", "4a", 0.1357, 0.4048, 0.9203], ["H", "4a", 0.1386, 0.2209, 0.2766], ["H", "4a", 0.2042, 0.4368, 0.1389], ["H", "4a", 0.2416, 0.054, 0.4836], ["H", "4a", 0.2506, 0.1014, 0.7889], ["H", "4a", 0.3479, 0.0889, 0.1736], ["H", "4a", 0.3687, 0.398, 0.7804], ["H", "4a", 0.4984, 0.3832, 0.266], ["N", "4a", 0.0352, 0.1845, 0.9273], ["N", "4a", 0.485, 0.4302, 0.1753]], "relaxed_in": "r²SCAN+rVV10", "starting_structure": "a measured one from the Crystallography Open Database"}, "ground_state": {"method": "r²SCAN+rVV10", "program": "dft", "energy_above_hull_meV_per_atom": 171, "magnetic_order": "none"}, "notes_on_the_results": {"notes": ["Every transition is moved up by 0.68 eV, which makes the least direct gap 3.66 eV, as in HSE06. The band gap in HSE06 is 3.44 eV, and without phonons nothing is absorbed between the two.", "The transition across r²SCAN+rVV10's least direct gap, at the zone-boundary point k = (1, 0, 0), is weak: its Kane energy 2|p|²/m is 0.47 eV, as a mean over polarisations. That is summed over the 2 transitions within about 0.03 eV of the lowest. The first transition at that point whose mean Kane energy is 1 eV or more lies 0.76 eV higher. But absorption is strong just above that gap, so the transition across the least direct gap doesn't describe the edge.", "The polarisations' onsets lie close together: their spread, from where one reaches 1 per μm to where all do, is 0.01 eV.", "Up to 11 eV, the mean ε₂, smoothed by 0.1 eV, has 5 peaks, of which the lowest in energy and the most prominent are 4.2 at 3.8 eV, 5.0 at 4.5 eV, 4.6 at 5.3 eV and 3.0 at 7.5 eV."]}, "run_times": {"this_property": ["HSE06 single point with band energies (42 atoms, 36 k-points, bands at 3 k-points): 30 s on 16 vCPUs (Intel Xeon).", "r²SCAN+rVV10 single point with independent-particle optics (42 atoms, 60 k-points, 160 bands, k·p interpolation between the k-points): 67 s on 16 vCPUs (Intel Xeon).", "r²SCAN+rVV10 single point with independent-particle optics (42 atoms, 60 k-points, 1 k-point for the optics, 58 empty bands): 21 s on 16 vCPUs (AMD EPYC).", "Together these used 31 vCPU-minutes."]}}